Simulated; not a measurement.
{"property": "capture of carriers at a defect's level", "host": "monoclinic HfO₂", "formula": "HfO2", "space_group": "P2_1/c", "defect": "Nb on a site of Hf next to a vacancy of O", "symbol": "Nb_Hf–v_O", "level": "(0/-1)", "lies_on": "site 1 of O's 2 kinds (4 Hf at a mean 2.20 Å in the crystal)", "series": ["Capture at the levels of Nb_Hf–v_O in monoclinic HfO₂", "Capture at the (0/-1) level of Nb_Hf in monoclinic HfO₂, alone and with a neighbouring defect", "Capture at the (0/-1) level of v_O in monoclinic HfO₂, alone and with a neighbouring defect"], "method": "Every value is calculated by DFT, and not measured, in our plane-wave PAW DFT code. Each is under its method's name: the screened hybrid HSE06; DD-r²SCAN, which is r²SCAN with a share of 1/ε∞ = 0.22 of unscreened exact exchange; the middle-range hybrid HISS; or plain r²SCAN, whose gap is too narrow. The cell has 144 sites, on r²SCAN's lattice, with one mean-value k-point and smooth cutoffs centred on 510 eV (HSE06 and HISS) and 540 eV (DD-r²SCAN and r²SCAN). Each charge's start came from a search of many sites, shapes and spins in r²SCAN and HSE06, on an earlier build. HSE06 relaxed those starts. To find two states that a downhill path joins, one charge's structure is then given the other charge and relaxed. Each method relaxed both states at those spins, and followed each along the line through the minima, with closed shells kept unpolarised. Lower electronic states were searched for at both minima's structures, and not at the other points. The points take a looser SCF tolerance than the default, which moved a test's energy by under 0.2 meV. Where the carrier leaves its orbital on the defect, the difference of the two curves is extended as a straight line. Levels have Kumagai and Oba's correction (Phys. Rev. B 89, 195205), and count from that method's own band edges. The ions beyond the cell are added, as a second vibration that a point charge displaces, to the relaxation energies, Huang–Rhys factors, light, barriers and cross-sections. Cross-sections follow Alkauskas, Yan and Van de Walle (Phys. Rev. B 90, 075202), on each method's anharmonic curves. All take HSE06's electron–phonon coupling with the bands within 26 meV of the edge, uncorrected for the cell's charge, and a point charge's Sommerfeld factor at HSE06's harmonic mean mass. That analysis is by our own code. There is no spin–orbit coupling, dispersion term, vibrational entropy or narrowing of the gap by vibrations.", "lab_check": {"result": "This kind missed most of the marks that were set before it was compared with measurements. Only its levels passed. The figures are HSE06's, mostly for Si, Ge and GaN, and no gate oxide or silicon nitride was checked.", "levels": "Passed in HSE06 and DD-r²SCAN, and missed in the other two. 55 of 57 were found, and missed by 0.13 eV on average (10% of the gap), and by up to 0.67. DD-r²SCAN's missed by 0.13, HISS's by 0.18 and r²SCAN's by 0.28. Differences within a host missed by 0.14 eV, which is 90% of their mean size, though those over 0.2 eV had the right sign in 93% of pairs. The only three in oxides (Ga₂O₃ and ZnO) were all about 0.4 eV too shallow (34 to 71% of their depth). HSE06's gaps of GaN and AlN are 8% too narrow, and the other hybrids' 5 to 16% too wide. Oxides' gaps may be further off.", "relaxation_energies": "Missed. 20 were too large by 0.17 eV on average (53% of the measured mean), as an offset and not a factor, and the other hybrids' were larger still. In GaN about 0.07 eV of that comes from how the measured ones are defined. Changes within a host were good to 28%, and those over 0.1 eV had the right sign in 96% of pairs. Ten phonon energies were 37% too low, largely as they leave out the ions beyond the cell.", "light": "Missed. All 16 energies were too low, by 0.45 eV on average (17%; DD-r²SCAN's missed by 12% and HISS's by 11%) and by up to 1.3 in ZnO, though changes over 0.2 eV within a host all had the right sign. Ten widths in GaN were within 11% on average, but their order was unreliable.", "cross_sections": "Missed badly. 30 of 44 got a value. The 16 that release under three times their relaxation energy were off by a median factor of 10, and by up to 10⁵. The other 14 were off by a median factor of about 6,000, and by up to 10¹⁰ or more, nearly all too low, as were all 7 at attractive centres.", "barriers": "Missed. The cross-sections' own had a value for only 11, which missed by 0.02 eV on average, or as much as their size. Of the 16 classical barriers on the curves, 8 were under 0.1 eV, and the rest were 0.12 to 2.3 eV. So a high barrier or a small cross-section here doesn't show that the real capture is slow."}, "known_error": "A random sample, of 69 levels of 25 defects, was repeated in HSE06 in a cell about twice as large, at one k-point. In gaps over 2 eV the levels moved by 0.3% of the gap on average, the relaxation energies by 1.5% of their mean and the barriers by 5% of theirs. In narrower gaps those were 1.3%, 7% and 27%, the last mostly in a few cases. Cross-sections typically moved under twofold, but at worst by over 10⁵ (in Ge). By the later, fuller set of those repeats, about one in nine distances between the minima, and one in seven Huang–Rhys factors, moved by 10% or more. Searching 26 crossings in all coordinates changed their barriers by about 20% of their mean, and lowered 5 by over 0.1 eV. In a small cell, VASP's HSE06 repeated 172 sums of the two relaxation energies to 0.3% of their mean in the wider gaps, and to 0.5% in the narrower. In one more it ended in another electronic state, and was 55% higher. A barrier that rests on an extended curve is rough. Searching 61 defects again, with three times the random moves, found a lower state at 7 of their 183 stable charges (4%).", "definitions": "Q is the mass-weighted distance along the straight line from the higher charge's minimum (x = 0) to the lower's (x = 1). A charge's relaxation energy is its energy at the other's structure above its own minimum. Its phonon energy is from the cell's curvature along Q about that minimum, and its Huang–Rhys factor counts the phonons in its relaxation. A barrier on the curves is the least classical energy at which the two states meet, with the carrier at its band's edge. Tunnelling or a crossing off the line can make a real activation energy far lower, and a repulsive centre's field adds to it. Marcus's is (released − λ)²/4λ, for the mean relaxation energy λ, where the two are within twofold. A capture is inverted if it releases more than the final charge's relaxation energy. Light's energies are vertical ones, between the level and that band's edge. They're given where they lie in the gap and both charges keep the carrier on the defect, and don't show that it glows. A width is at half height, for a Gaussian. It takes one vibration along the line for all those in the cell, and so is narrower than they would give wherever soft and stiff ones both take part. A cross-section is for direct capture by many phonons alone, into one final structure, and is the coefficient over √(3kT/m), with the density-of-states mass. It leaves out capture through excited or hydrogen-like states, other vibrations, Auger capture and light, so a real one can be far larger. The carrier is taken to be in its band, though many oxides trap holes by themselves. A host's atom between the sites, with an empty site beside it, has sometimes just swung aside by about 1 Å, with its bonds whole. A small v is a vacancy.", "notes_with_values_in_HSE06_unless_they_name_another_method": ["In this host HSE06 traps a hole with no defect, about 0.11 eV from its band's edge. So a defect binds one only by as much as its level is deeper than that."], "band_gap_eV": {"HSE06": 5.72, "DD-r²SCAN": 6.58, "HISS": 6.58, "r²SCAN": 4.59}, "level_above_valence_band_eV": {"HSE06": 4.62, "DD-r²SCAN": 4.99, "HISS": 5.17, "r²SCAN": 3.85}, "distance_between_the_minima_u½Å": {"HSE06": 1.56, "DD-r²SCAN": 1.57, "HISS": 1.52, "r²SCAN": 1.57}, "longest_move_of_an_atom_Å": {"HSE06": 0.1, "DD-r²SCAN": 0.1, "HISS": 0.1, "r²SCAN": 0.11}, "part_of_each_relaxation_energy_from_ions_beyond_the_cell_eV": 0.28, "states": [{"charge": 0, "net_spin_μB": 1, "structure_in_HSE06": "One Nb lies on a 7-fold site of Hf, with 6 O at 2.03 to 2.24 Å. A 4-fold site of O is empty, 2.08 Å from the Nb.", "relaxation_energy_eV": {"HSE06": 0.81, "DD-r²SCAN": 0.84, "HISS": 0.85, "r²SCAN": 0.77}, "phonon_energy_meV": {"HSE06": 43, "DD-r²SCAN": 44, "HISS": 46, "r²SCAN": 41}, "Huang_Rhys_factor": {"HSE06": 16.0, "DD-r²SCAN": 16.0, "HISS": 16.0, "r²SCAN": 15.0}}, {"charge": -1, "net_spin_μB": 2, "structure_in_HSE06": "One Nb lies on a 7-fold site of Hf, with 6 O at 2.12 to 2.26 Å. A 4-fold site of O is empty, 2.00 Å from the Nb.", "relaxation_energy_eV": {"HSE06": 0.78, "DD-r²SCAN": 0.81, "HISS": 0.83, "r²SCAN": 0.73}, "phonon_energy_meV": {"HSE06": 42, "DD-r²SCAN": 42, "HISS": 45, "r²SCAN": 40}, "Huang_Rhys_factor": {"HSE06": 15.0, "DD-r²SCAN": 16.0, "HISS": 16.0, "r²SCAN": 15.0}}], "electron_capture": {"reaction": "Nb_Hf–v_O(0) + e⁻ → Nb_Hf–v_O(-1)", "centre": "neutral", "energy_released_eV": {"HSE06": 1.1, "DD-r²SCAN": 1.59, "HISS": 1.41, "r²SCAN": 0.73}, "barrier_on_the_curves_eV": {"HSE06": 0.03, "r²SCAN": 0.0}, "Marcus's_barrier_eV": {"HSE06": 0.03, "DD-r²SCAN": 0.18, "HISS": 0.09, "r²SCAN": 0.0}, "emitted_light_eV": {"HSE06": 0.32, "DD-r²SCAN": 0.78, "HISS": 0.57}, "its_width_at_0_K_eV": {"DD-r²SCAN": 0.5}, "absorbed_light_that_frees_the_carrier_eV": {"HSE06": 1.91, "DD-r²SCAN": 2.43, "HISS": 2.26, "r²SCAN": 1.5}, "direct_multiphonon_cross_section_at_300_K_cm²": {"HSE06": 2.1e-16, "DD-r²SCAN": 7.2e-18, "HISS": 4.5e-17, "r²SCAN": 4.5e-16}, "its_range_among_the_hybrids_in_decades": 1.5, "in_HSE06": {"coupling_eV_per_u½Å": 0.0076, "coupling_taken_at": "Nb_Hf–v_O(-1)", "Sommerfeld_factor_at_300_K": 1.0, "coefficient_at_300_K_cm³_per_s": 2e-09, "cross_section_cm²": {"150 K": 2.6e-16, "450 K": 1.9e-16}, "its_activation_energy_near_300_K_eV": -0.01}}, "hole_capture": {"reaction": "Nb_Hf–v_O(-1) + h⁺ → Nb_Hf–v_O(0)", "centre": "attractive", "energy_released_eV": {"HSE06": 4.62, "DD-r²SCAN": 4.99, "HISS": 5.17, "r²SCAN": 3.85}, "barrier_rests_on_an_extended_curve_in": "HSE06, DD-r²SCAN, HISS and r²SCAN", "barrier_on_the_curves_eV": {"HSE06": "over 2.5", "DD-r²SCAN": "over 2.5", "HISS": "over 2.5", "r²SCAN": "over 2.5"}, "Marcus's_barrier_eV": {"HSE06": "over 2.5", "DD-r²SCAN": "over 2.5", "HISS": "over 2.5", "r²SCAN": "over 2.5"}, "emitted_light_eV": {"HSE06": 3.81, "DD-r²SCAN": 4.15, "HISS": 4.32, "r²SCAN": 3.08}, "its_width_at_0_K_eV": {"HSE06": 0.5, "DD-r²SCAN": 0.51, "HISS": 0.52, "r²SCAN": 0.49}, "absorbed_light_that_frees_the_carrier_eV": {"HSE06": 5.4, "DD-r²SCAN": 5.8, "HISS": 6.0, "r²SCAN": 4.58}, "doubts_on_the_cross_section": "In HSE06 the capture releases over three times its relaxation energy, where one vibration gives far too little, and other routes usually take over. An attractive centre often captures much faster through its hydrogen-like states.", "direct_multiphonon_cross_section_at_300_K_cm²": {"HSE06": "under 1e-24", "DD-r²SCAN": "under 1e-24", "HISS": "under 1e-24", "r²SCAN": "under 1e-24"}, "in_HSE06": {"coupling_eV_per_u½Å": 0.014, "coupling_taken_at": "Nb_Hf–v_O(0)", "Sommerfeld_factor_at_300_K": 15.0}}, "agreement_between_methods": {"the_level_lies": {"in the gap's upper half": "HSE06, DD-r²SCAN, HISS and r²SCAN"}, "the_lower_barrier_on_the_curves_is": {"the electron's": "HSE06, DD-r²SCAN, HISS and r²SCAN"}, "the_electron's_capture_is": {"inverted": "HSE06, DD-r²SCAN, HISS and r²SCAN"}, "the_hole's_capture_is": {"inverted": "HSE06, DD-r²SCAN, HISS and r²SCAN"}, "range_of_λ_among_the_hybrids_as_percent_of_its_mean": 5}, "atoms_in_HSE06": {"orbital_that_takes_the_carrier": "By Löwdin's projections at x = 0.5 and one k-point, which can make like atoms differ, it has 76% on Nb1 (mostly d), and 1% on the half of the atoms that is furthest from the defect.", "bonds_and_near_distances_that_change_most_Å_from_0_to_-1": ["Hf3–Nb1 3.407 → 3.297", "O1–Nb1 2.032 → 2.133", "O4–Nb1 2.162 → 2.256", "Hf1–Nb1 3.344 → 3.267", "Hf4–O4 2.261 → 2.193", "O5–Nb1 2.173 → 2.239", "O3–Nb1 2.121 → 2.187", "O2–Nb1 2.059 → 2.116", "Hf3–Hf1 4.039 → 3.985"], "shortest_distances_between_a_vacancy's_neighbours_Å": ["Hf–Nb 3.33 → 3.27 (3.41 in the perfect crystal)", "Hf–Nb 3.34 → 3.27 (3.44 in the perfect crystal)", "Hf–Nb 3.41 → 3.30 (3.46 in the perfect crystal)", "Hf–Hf 3.47 → 3.44 (3.44 in the perfect crystal)", "Hf–Hf 3.54 → 3.51 (3.56 in the perfect crystal)", "Hf–Hf 4.04 → 3.98 (4.02 in the perfect crystal)"], "columns": "atom | place at x = 0, in Å from the defect's middle | move to x = 1, in Å | moments at x = 0 and 1, in μB | Bader charges likewise", "nearest_atoms": ["Nb1 | 0.76 -0.53 -0.48 | -0.07 0.01 0.05 | 0.79 1.47 | 1.78 1.42", "O1 | 2.00 0.89 -1.24 | 0.01 0.05 0.00 | 0.04 0.05 | -1.33 -1.34", "O2 | 1.50 0.04 1.36 | 0.07 0.06 0.04 | 0.01 0.04 | -1.35 -1.35", "O3 | 2.51 -1.68 -0.19 | 0.00 -0.02 0.00 | 0.02 0.03 | -1.33 -1.34", "Hf1 | -1.38 2.00 -0.95 | 0.02 -0.03 0.02 | 0.00 0.06 | 2.58 2.51", "O4 | 0.15 -2.03 -1.91 | -0.01 -0.06 -0.04 | 0.01 0.04 | -1.39 -1.40", "O5 | -0.33 0.45 -2.08 | -0.04 0.03 -0.05 | 0.02 0.04 | -1.40 -1.41", "Hf2 | 0.40 1.57 2.08 | 0.00 0.00 0.00 | 0.01 0.01 | 2.61 2.57", "O6 | -0.27 -2.13 0.70 | -0.03 -0.06 0.00 | 0.02 0.04 | -1.40 -1.41", "Hf3 | -1.84 -1.05 1.67 | 0.02 0.02 -0.01 | 0.01 0.04 | 2.64 2.60", "O7 | -0.31 2.98 0.69 | 0.01 0.02 0.01 | 0.00 0.01 | -1.43 -1.43", "O8 | -1.17 0.46 3.00 | 0.00 0.00 0.02 | 0.00 0.00 | -1.43 -1.43", "Hf4 | 1.25 -3.60 -3.11 | -0.01 0.01 0.00 | 0.00 0.01 | 2.77 2.77"]}, "curves_in_HSE06": {"columns": "x | Q in u½Å | the cell's energy in eV above its own minimum, of Nb_Hf–v_O(0) | of Nb_Hf–v_O(-1). Brackets mark a point that the curve leaves out, as one charge's electrons are changing their state there or before it, and a dash one that wasn't obtained.", "points": ["-2.15 | -3.36 | 2.596 | –", "-1.59 | -2.48 | 1.403 | –", "-1.05 | -1.63 | 0.604 | (1.806)", "-0.51 | -0.80 | 0.143 | 1.127", "0.00 | 0.00 | 0.000 | 0.499", "0.25 | 0.39 | 0.034 | 0.282", "0.50 | 0.78 | 0.133 | 0.125", "0.75 | 1.17 | 0.298 | 0.031", "1.00 | 1.56 | 0.527 | 0.000", "1.53 | 2.38 | 1.212 | 0.140", "2.09 | 3.27 | 2.245 | 0.598", "2.68 | 4.18 | 3.613 | 1.397", "3.29 | 5.14 | (5.382) | 2.596"]}, "host_crystal": {"primitive_cell_Å": ["5.1136 0.0000 -0.0068", "0.0000 5.1816 0.0000", "-0.8647 0.0000 5.2237"], "supercell_matrix": [[-1, 2, -1], [1, 2, 1], [2, -1, -1]], "nearest_image_Å": 12.4, "means_over_directions_in_r²SCAN": {"optical_permittivity": 4.55, "static_permittivity": 17.6, "mean_longitudinal_optical_phonon_meV": 83}, "masses_of_one_band_and_valley_in_HSE06": {"electron": {"density_of_states": 1.6, "harmonic_mean": 1.3}, "hole": {"density_of_states": 3.1, "harmonic_mean": 2.7}}}, "run_times": ["HSE06 relaxation and search for lower electronic states in our DFT code, 3 runs (143 atoms): 34 to 38 s each on one H200.", "HSE06 in our DFT code: both charges' relaxations, the points of both curves, and the searches for lower electronic states (143 atoms): 320 s on one H200.", "HSE06 relaxation of the perfect supercell, and band edges in the primitive cell, in our DFT code (144 atoms): 19 s on one H200.", "HSE06 electron–phonon couplings with the band edges in our DFT code (143 atoms): 208 s on one H200.", "DD-r²SCAN in our DFT code: both charges' relaxations, the points of both curves, and the searches for lower electronic states (143 atoms): 400 s on one H200.", "DD-r²SCAN relaxation of the perfect supercell, and band edges in the primitive cell, in our DFT code (144 atoms): 17 s on one H200.", "HISS in our DFT code: both charges' relaxations, the points of both curves, and the searches for lower electronic states (143 atoms): 405 s on one H200.", "HISS relaxation of the perfect supercell, and band edges in the primitive cell, in our DFT code (144 atoms): 49 s on one H200.", "r²SCAN in our DFT code: both charges' relaxations, the points of both curves, and the searches for lower electronic states (143 atoms): 801 s on 32 vCPUs (AMD EPYC).", "r²SCAN relaxation of the perfect supercell, and band edges in the primitive cell, in our DFT code (144 atoms): 20 s on 32 vCPUs (AMD EPYC)."]}